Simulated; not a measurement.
{"title": "On ScF₃(100) at its sixfold site, one Sc atom takes 3 CH₃ in exchange for the surface's halide", "sort": "ligand exchange", "process": "A model of a step in thermal atomic layer etching. Materials and reagents are varied systematically, so this pair needn't be a known or workable etch.", "surface": "ScF₃(100) at its sixfold site. The reacting atom is one of the top Sc atoms, chosen for its bonds to F. It starts with 6 F as neighbours, of which 1 F is terminal.", "notation": "Each energy is that of its equation's right side less the left, so it's negative where energy is released. What isn't in square brackets is a gas.", "series": [{"series": "On fluorides and fluorinated surfaces, a metal atom takes 3 CH₃ in exchange for the surface's halide", "what_changes": "the surface", "here": "ScF₃(100) at its sixfold site"}, {"series": "On ScF₃(100) at its sixfold site, one Sc atom takes 3 of an anionic ligand in exchange for the surface's halide", "what_changes": "the ligand", "here": "CH₃"}, {"series": "On ScF₃(100) at its sixfold site, one Sc atom takes one CH₃ after another", "what_changes": "their number", "here": 3}, {"series": "On fluorides and fluorinated surfaces, a metal atom takes as many CH₃ as its valence", "what_changes": "the surface", "here": "ScF₃(100) at its sixfold site"}], "method": {"slab": "The slab was cut from the crystal, at r²SCAN+rVV10's lattice, as a stoichiometric and nonpolar one whose ending the learned potential PET-MAD chose. Both its sides were relaxed in r²SCAN+rVV10 before its lowest atoms were held. For this record DFT relaxed all but the 35 held atoms of the slab's 120 (Sc₃₀F₉₀), in a periodic cell of 12.72 by 12.72 Å at 90° (1.62 nm²) that is 32.5 Å high.", "dft": "Plane-wave PAW DFT in our DFT code, with a cutoff of 570 eV (around which the plane waves fade out), the Γ point alone, Gaussian smearing of 0.02 eV and a dipole correction. Each gas is one molecule in a box, at the same cutoff. Structures were converged on r²SCAN+rVV10's own forces, to 0.03 eV/Å unless a doubt says otherwise, by our optimiser, in which a learned potential only chooses the next point. Each energy is then a single point with a search for lower electronic states, magnetic ones included. The values in HSE06-D3(BJ), rev-vdW-DF2, RPBE and ωB97M-V are such single points on r²SCAN+rVV10's structures, and not those methods' own minima or saddles. RPBE has no dispersion term, so can put a state that dispersion binds, as it does a large adsorbed molecule, far too high.", "search": "Each changed surface was searched with the potential PET-MAD-S 1.6, learned from r²SCAN without spin, with D3(BJ) added, in 576 to 672 relaxations from random starts, short hot dynamics, ligands placed anew and hops of anions. Only forms in which every ligand is whole and bonded to the reacting atom, and no other metal atom has moved by over 1.6 Å, were counted. Those counts include a deeper search, from new starts and with more moves of anions, for the surface with 2 CH₃ on its Sc atom and 2 F fewer, the surface with 3 CH₃ on its Sc atom and 3 F fewer and the surface without its Sc atom and 3 F. The vacancy was also searched without the limit on moves, which gained 0.1 eV at most. More starts were then made from these states' forms and their relatives' (with other ligands, or more or fewer, on this slab or a like one), and most were first relaxed and ranked with a second learned potential. Such a start led DFT to the given form of [the surface with 3 CH₃ on its Sc atom and 3 F fewer]. This record's counts and times leave out that ranking, and the starts that weren't kept. Molecules' shapes and spins were searched with the learned potential OrbMol-v2. DFT relaxed the lowest one or few of each, and its own lowest is given. A lower form may exist.", "crystal": "The bulk crystal is ScF₃ in the space group Pm-3m, relaxed in r²SCAN+rVV10, with a 5×5×5 mesh of k-points."}, "known_errors": ["This sort missed our check against the temperatures at which chlorosilanes and TiCl₄ begin to etch fluoride powders, which tests only an order. Over 17 cases, the energy of an atom's whole removal from one flat face in r²SCAN+rVV10 put 28 of 38 like pairs (74%) in the measured order, where the mark was 75% and chance gives 50%. Those cases rest on seven slabs, and no other ligand or sort of surface was tested.", "A search with twice the effort and another seed led DFT to a form of one of the changed surfaces over 0.1 eV lower in 11 of 46 repeated cases (by up to 1.33 eV). Those repeats were made without any deeper search. On halides, slabs with 1.5 to 2.1 times the atoms changed 12 cases' energies by 0.076 eV on average (2.1% of their mean size), and by at most 0.22. VASP, on the same structures and where it found the same total moments, changed 26 cases' energies by 0.035 eV on average (1.3% of their mean size), and by at most 0.18. A finer k-mesh changed 24 cases' energies by 0.007 eV on average (0.2% of their mean size), and by at most 0.08.", "With two or more ligands on the atom, one search alone can miss a far lower form. ", "Molecules and crystals passed our check of the changes between like cases, against measured or tabulated enthalpies, which include the vibrations that these energies lack. r²SCAN+rVV10's mean errors, with their shares of the enthalpies' mean size, were 0.17 eV (5%) for 19 sublimations of halides, 0.10 eV (9%) for 13 gaseous dimers and adducts, 0.31 eV (33%) for 9 gas reactions that each exchange two to four F for Cl (half of it from InF₃ alone) and 0.33 eV (35%) for 4 reactions that form gaseous acetylacetonates. In the first two groups its values mostly lie above the enthalpies. On r²SCAN+rVV10's structures the four shares were 4, 8, 50 and 52% in HSE06-D3(BJ); 11, 10, 39 and 46% in rev-vdW-DF2; 43, 42, 41 and 53% in RPBE; 4, 5, 35 and 24% in ωB97M-V.", "Energies are electronic ones, extrapolated to no smearing, with no zero-point, thermal or entropy terms and no spin–orbit coupling. They hold for this slab and coverage, and the slab's size wasn't varied for this case.", "These are differences between minima. No barrier was calculated, nor any decomposition of the ligands, and each gas is the one written molecule, though some would condense or form larger ones."], "doubts": ["Some of these results are doubtful; see the notes after them."], "values": [{"quantity": "energy to take up the last ligand from its acid", "definition": "[the surface with 2 CH₃ on its Sc atom and 2 F fewer] + CH₄ → [the surface with 3 CH₃ on its Sc atom and 3 F fewer] + HF", "eV": {"r²SCAN+rVV10": 2.85, "HSE06-D3(BJ)": 2.85, "rev-vdW-DF2": 2.88, "RPBE": 3.41, "ωB97M-V": 2.91}, "agreement": "The 4 methods with dispersion agree on the sign, and span 0.06 eV, or 2% of r²SCAN+rVV10's value. RPBE, without dispersion, has the same sign as r²SCAN+rVV10."}, {"quantity": "energy for the atom to leave with its ligands", "definition": "[the surface with 3 CH₃ on its Sc atom and 3 F fewer] → [the surface without its Sc atom and 3 F] + Sc(CH₃)₃", "eV": {"r²SCAN+rVV10": 4.23, "HSE06-D3(BJ)": 4.49, "rev-vdW-DF2": 3.87, "RPBE": 2.73, "ωB97M-V": 4.11}, "agreement": "The 4 methods with dispersion agree on the sign, and span 0.62 eV, or 15% of r²SCAN+rVV10's value. RPBE, without dispersion, has the same sign as r²SCAN+rVV10."}, {"quantity": "energy for the atom to leave as its plain halide", "definition": "[the starting surface] → [the surface without its Sc atom and 3 F] + ScF₃", "eV": {"r²SCAN+rVV10": 4.58, "HSE06-D3(BJ)": 5.08, "rev-vdW-DF2": 4.35, "RPBE": 4.2, "ωB97M-V": 4.59}, "agreement": "The 4 methods with dispersion agree on the sign, and span 0.73 eV, or 16% of r²SCAN+rVV10's value. RPBE, without dispersion, has the same sign as r²SCAN+rVV10."}, {"quantity": "energy of the whole removal from this site", "definition": "[the starting surface] + 3 CH₄ → [the surface without its Sc atom and 3 F] + Sc(CH₃)₃ + 3 HF", "eV": {"r²SCAN+rVV10": 12.72, "HSE06-D3(BJ)": 12.86, "rev-vdW-DF2": 12.35, "RPBE": 12.11, "ωB97M-V": 12.52}, "agreement": "The 4 methods with dispersion agree on the sign, and span 0.51 eV, or 4% of r²SCAN+rVV10's value. RPBE, without dispersion, has the same sign as r²SCAN+rVV10."}, {"quantity": "energy of the whole removal from the bulk crystal", "definition": "[one Sc atom's share of the bulk crystal] + 3 CH₄ → Sc(CH₃)₃ + 3 HF", "eV": {"r²SCAN+rVV10": 11.91, "HSE06-D3(BJ)": 11.48, "rev-vdW-DF2": 11.28, "RPBE": 10.4, "ωB97M-V": 11.71}, "agreement": "The 4 methods with dispersion agree on the sign, and span 0.63 eV, or 5% of r²SCAN+rVV10's value. RPBE, without dispersion, has the same sign as r²SCAN+rVV10."}, {"quantity": "energy to take up the last ligand from another reagent", "definition": "[the surface with 2 CH₃ on its Sc atom and 2 F fewer] + Al(CH₃)₃ → [the surface with 3 CH₃ on its Sc atom and 3 F fewer] + AlF(CH₃)₂", "eV": {"r²SCAN+rVV10": 0.68, "HSE06-D3(BJ)": 0.81, "rev-vdW-DF2": 0.78, "RPBE": 1.35, "ωB97M-V": 0.8}, "agreement": "The 4 methods with dispersion agree on the sign, and span 0.13 eV, or 19% of r²SCAN+rVV10's value. RPBE, without dispersion, has the same sign as r²SCAN+rVV10."}, {"quantity": "energy of the whole removal from this site by that reagent", "definition": "[the starting surface] + 3 Al(CH₃)₃ → [the surface without its Sc atom and 3 F] + Sc(CH₃)₃ + 3 AlF(CH₃)₂", "eV": {"r²SCAN+rVV10": 6.21, "HSE06-D3(BJ)": 6.74, "rev-vdW-DF2": 6.04, "RPBE": 5.93, "ωB97M-V": 6.17}, "agreement": "The 4 methods with dispersion agree on the sign, and span 0.70 eV, or 11% of r²SCAN+rVV10's value. RPBE, without dispersion, has the same sign as r²SCAN+rVV10."}], "notes": ["In the search for the surface with 2 CH₃ on its Sc atom and 2 F fewer, the learned potential met a form 2.95 eV below its own lowest, in which a ligand broke up or bonded to another atom than a metal's, and which DFT didn't calculate. That potential is unreliable where electrons pass to such a metal: it put a hydride on ZrF₄ 2.2 eV lower with its H moved to an F, which in r²SCAN+rVV10 is 2.7 eV higher.", "With 2 CH₃, a form with a ligand on a neighbouring atom may lie lower.", "In the search for the surface with 3 CH₃ on its Sc atom and 3 F fewer, the learned potential met a form 2.61 eV below the given one, in which a ligand broke up or bonded to another atom than a metal's, and which DFT didn't calculate. That potential is unreliable where electrons pass to such a metal: it put a hydride on ZrF₄ 2.2 eV lower with its H moved to an F, which in r²SCAN+rVV10 is 2.7 eV higher.", "With 3 CH₃, a form with a ligand on a neighbouring atom may lie lower.", "With 3 CH₃, a ligand is mainly bonded to a neighbouring Sc atom."], "states": {"about": "All of these are r²SCAN+rVV10's, unless a key names another method. An atom's number is its place in the cell, and a bonded neighbour is any atom within about 1.3 times the sum of the covalent radii. A slab's gap and edges are those of the whole thin slab at its k-points, surface states and underside included, so they aren't the material's own. Where a molecule has no bound empty level, its LUMO is a state of its box. The dipole is the whole cell's, and is positive where its positive end is on top. Numbers differ from state to state. Positions are those of the reacting atom, its ligands and their bonded neighbours, or of the atoms around a vacancy, with the vacuum along +z.", "each": [{"state": "the starting surface", "formula": "Sc₃₀F₉₀", "bonded_neighbours_Å": {"Sc30": "F115 1.83, F93 2.07, F106 2.07, F110 2.07, F92 2.07, F90 2.15"}, "bonds_that_tie_it_to_the_surface_Å": {"Sc30": [2.07, 2.07, 2.07, 2.07, 2.15]}, "bader_charges_e": {"Sc30": 2.25}, "gap_eV": {"r²SCAN+rVV10": 5.96, "HSE06-D3(BJ)": 7.66}, "band_edges_from_the_vacuum_eV": {"r²SCAN+rVV10": {"highest_filled": -10.08, "lowest_empty": -4.12}, "HSE06-D3(BJ)": {"highest_filled": -11.18, "lowest_empty": -3.52}}, "dipole_e_Å": 0.01, "positions_Å": "Sc30 0.02 -0.01 16.37; F90 0.09 -0.13 14.22; F92 -1.93 0.63 16.08; F93 -0.62 -1.97 16.28; F106 1.97 -0.67 16.30; F110 0.68 1.93 16.11; F115 -0.08 0.12 18.19"}, {"state": "the surface with 2 CH₃ on its Sc atom and 2 F fewer", "formula": "Sc₃₀C₂H₆F₈₈", "other_starts_relaxed_by_dft_lie_higher_by_eV": [0.18, 0.18, 0.2, 0.32], "bonded_neighbours_Å": {"Sc30": "F93 2.03, F106 2.09, F92 2.10, F90 2.25, C119 2.16, C123 2.59"}, "bonds_that_tie_it_to_the_surface_Å": {"Sc30": [2.03, 2.09, 2.1, 2.25]}, "ligands'_bonds_to_metal_atoms_Å": ["CH₃: C119–Sc30 2.16", "CH₃: C123–Sc29 2.23, C123–Sc30 2.59"], "rise_from_its_starting_place_Å": 0.1, "bader_charges_e": {"Sc30": 2.11, "C119": -0.49, "C123": -0.57, "sum over the ligands": -1.12}, "gap_eV": {"r²SCAN+rVV10": 2.67, "HSE06-D3(BJ)": 3.97}, "dipole_e_Å": 0.5}, {"state": "the surface with 3 CH₃ on its Sc atom and 3 F fewer", "formula": "Sc₃₀C₃H₉F₈₇", "other_starts_relaxed_by_dft_lie_higher_by_eV": [0.21, 0.42, 0.44, 0.45, 0.46], "bonded_neighbours_Å": {"Sc30": "F93 1.99, F90 2.07, F92 2.09, C126 2.29, C118 2.37, C122 2.79"}, "bonds_that_tie_it_to_the_surface_Å": {"Sc30": [1.99, 2.07, 2.09]}, "ligands'_bonds_to_metal_atoms_Å": ["CH₃: C118–Sc21 2.41, C118–Sc30 2.37", "CH₃: C122–Sc29 2.25, C122–Sc30 2.79", "CH₃: C126–Sc27 2.55, C126–Sc30 2.29"], "rise_from_its_starting_place_Å": -0.22, "bader_charges_e": {"Sc30": 2.08, "C118": -0.59, "C122": -0.54, "C126": -0.58, "sum over the ligands": -1.74}, "gap_eV": {"r²SCAN+rVV10": 3.49, "HSE06-D3(BJ)": 4.74}, "band_edges_from_the_vacuum_eV": {"r²SCAN+rVV10": {"highest_filled": -6.73, "lowest_empty": -3.24}, "HSE06-D3(BJ)": {"highest_filled": -7.32, "lowest_empty": -2.58}}, "dipole_e_Å": 0.8, "positions_Å": "Sc21 -1.32 -3.55 15.91; Sc27 4.41 -1.37 15.81; Sc29 1.34 4.08 15.96; Sc30 -0.26 -0.44 16.15; F90 0.18 0.21 14.24; F92 -2.05 0.59 16.50; F93 -1.20 -1.74 14.98; C118 -0.59 -2.16 17.75; H119 0.31 -2.70 18.05; H120 -1.46 -2.69 18.18; H121 -0.59 -1.24 18.36; C122 0.55 2.15 16.81; H123 1.34 1.56 17.28; H124 -0.34 2.27 17.42; H125 0.32 1.82 15.79; C126 1.97 -0.87 16.38; H127 1.96 -1.76 15.74; H128 2.25 -1.06 17.41; H129 2.38 0.02 15.92"}, {"state": "CH₄", "formula": "CH₄", "bonded_neighbours_Å": {"H1": "C2 1.09"}, "bader_charges_e": {"H1": -0.01, "C2": 0.02}}, {"state": "HF", "formula": "HF", "bonded_neighbours_Å": {"H1": "F2 0.92"}, "bader_charges_e": {"H1": 0.72, "F2": -0.72}}, {"state": "the surface without its Sc atom and 3 F", "formula": "Sc₂₉F₈₇", "other_starts_relaxed_by_dft_lie_higher_by_eV": [0.13, 0.51, 0.78], "bonded_neighbours_Å": {"F88": "Sc20 1.85", "F90": "Sc23 2.02, Sc24 2.17", "F111": "Sc27 1.95, Sc17 2.05", "Sc27": "F111 1.95, F102 2.03, F103 2.04, F97 2.08, F108 2.09, F96 2.12", "Sc21": "F63 1.96, F104 2.03, F92 2.07, F105 2.10, F107 2.10, F91 2.10", "Sc28": "F110 1.83, F106 2.11, F83 2.11, F103 2.11, F99 2.13, F104 2.16", "Sc24": "F72 1.96, F108 2.04, F98 2.06, F91 2.09, F97 2.09, F90 2.17", "Sc17": "F51 1.96, F81 2.00, F82 2.02, F80 2.03, F73 2.05, F111 2.05"}, "gap_eV": {"r²SCAN+rVV10": 5.52, "HSE06-D3(BJ)": 7.12}, "dipole_e_Å": 1.14, "positions_Å": "Sc17 3.83 -1.26 11.92; Sc21 11.31 -4.97 15.66; Sc24 7.96 -2.74 15.91; Sc27 4.99 -1.30 15.62; Sc28 2.59 -4.58 16.35; F88 0.06 -0.02 14.17; F90 8.70 -0.74 16.27; F111 3.99 -1.08 13.96"}, {"state": "Sc(CH₃)₃", "formula": "ScC₃H₉", "bonded_neighbours_Å": {"Sc1": "C2 2.18, C10 2.18, C6 2.18"}, "bader_charges_e": {"Sc1": 1.87, "C2": -0.54, "C6": -0.54, "C10": -0.54}, "homo_lumo_gap_eV": {"r²SCAN+rVV10": 3.4, "HSE06-D3(BJ)": 4.2}, "positions_Å": "Sc1 9.01 8.07 8.26; C2 7.30 7.92 6.91; H3 7.45 8.64 6.10; H4 7.18 6.93 6.44; H5 6.34 8.18 7.37; C6 9.28 10.06 9.11; H7 9.95 10.10 9.97; H8 9.73 10.70 8.33; H9 8.34 10.55 9.40; C10 10.84 7.21 7.45; H11 11.67 7.16 8.17; H12 10.71 6.22 7.01; H13 11.19 7.87 6.64"}, {"state": "ScF₃", "formula": "ScF₃", "bonded_neighbours_Å": {"Sc1": "F3 1.84, F4 1.84, F2 1.84"}, "bader_charges_e": {"Sc1": 2.16, "F4": -0.72}}, {"state": "Al(CH₃)₃", "formula": "AlC₃H₉", "bonded_neighbours_Å": {"Al1": "C2 1.95, C10 1.95, C6 1.95"}, "bader_charges_e": {"Al1": 2.35, "C10": -0.75}}, {"state": "AlF(CH₃)₂", "formula": "AlC₂H₆F", "bonded_neighbours_Å": {"Al1": "F2 1.66, C3 1.94, C7 1.94"}, "bader_charges_e": {"Al1": 2.41, "F2": -0.89, "C7": -0.77}}]}, "notes_on_the_results": {"doubts": ["In the surface without its Sc atom and 3 F, 3 atoms that lay over 6 Å from the site have moved by over 0.9 Å, so its energy includes a wider rearrangement, and may depend on the cell.", "Against the bulk crystal the vacancy costs 0.81 eV in r²SCAN+rVV10 but 1.38 in HSE06-D3(BJ), so its form may be peculiar to the former."]}, "run_times": ["r²SCAN+rVV10 relaxation in our DFT code, with the learned potential PET-MAD choosing the steps, 22 runs (116 to 129 atoms): 50 to 544 s each on 16 vCPUs (AMD EPYC, AMD EPYC 9755, Intel Xeon).", "r²SCAN+rVV10 single point in our DFT code, with a search for lower electronic states, 22 runs (116 to 129 atoms): 88 to 356 s each on 16 vCPUs (AMD EPYC, AMD EPYC 9755, Intel Xeon).", "search for low forms with the learned potential PET-MAD and D3(BJ), 9 runs (116 to 129 atoms): 1,237 to 8,216 s each on 16 vCPUs (AMD EPYC, Intel Xeon).", "search for low forms with the learned potential PET-MAD and D3(BJ) (120 atoms): 2,358 s on 32 vCPUs (AMD EPYC).", "rev-vdW-DF2 single point in our DFT code, with a search for lower electronic states, 5 runs (116 to 129 atoms): 53 to 264 s each on 16 vCPUs (AMD EPYC, AMD EPYC 9755, Intel Xeon).", "RPBE single point in our DFT code, with a search for lower electronic states, 5 runs (116 to 129 atoms): 38 to 131 s each on 16 vCPUs (AMD EPYC, AMD EPYC 9755, Intel Xeon).", "HSE06-D3(BJ) single point in our DFT code, with a search for lower electronic states, 2 runs (120 to 129 atoms): 22 to 24 s each on one H100.", "ωB97M-V single point in our DFT code, with a search for lower electronic states, 2 runs (116 to 120 atoms): 48 to 54 s each on one H200.", "HSE06-D3(BJ) single point in our DFT code, with a search for lower electronic states, 2 runs (116 to 126 atoms): 559 to 959 s each on 16 vCPUs (Intel Xeon).", "a run of our DFT code that needed more memory (126 atoms): 789 s on 16 vCPUs (AMD EPYC).", "ωB97M-V single point in our DFT code, with a search for lower electronic states, 2 runs (126 to 129 atoms): 56 to 61 s each on one H100.", "search for a molecule's low forms with the learned potential OrbMol-v2, 6 runs (2 to 13 atoms): 12 to 29 s each on 8 vCPUs (AMD EPYC).", "r²SCAN+rVV10 relaxation of a molecule in our DFT code, with the learned potential OrbMol-v2 choosing the steps, 6 runs (2 to 13 atoms): 12 to 45 s each on 16 vCPUs (AMD EPYC).", "r²SCAN+rVV10 single point of a molecule in our DFT code, with a search for lower electronic states, 6 runs (2 to 13 atoms): 32 to 278 s each on 8 vCPUs (AMD EPYC, Intel Xeon).", "rev-vdW-DF2 single point of a molecule in our DFT code, with a search for lower electronic states, 6 runs (2 to 13 atoms): 18 to 99 s each on 8 vCPUs (AMD EPYC, Intel Xeon).", "RPBE single point of a molecule in our DFT code, with a search for lower electronic states, 6 runs (2 to 13 atoms): 9 to 89 s each on 8 vCPUs (AMD EPYC, Intel Xeon).", "HSE06-D3(BJ) single point of a molecule in our DFT code, with a search for lower electronic states, 5 runs (2 to 13 atoms): 19 to 41 s each on 8 vCPUs (AMD EPYC).", "ωB97M-V single point of a molecule in our DFT code, with a search for lower electronic states, 3 runs (2 to 5 atoms): 60 to 72 s each on 8 vCPUs (AMD EPYC).", "HSE06-D3(BJ) single point in our DFT code, with a search for lower electronic states (116 atoms): 19 s on one H200.", "HSE06-D3(BJ) single point of a molecule in our DFT code, with a search for lower electronic states (13 atoms): 73 s on 16 vCPUs (Intel Xeon).", "ωB97M-V single point of a molecule in our DFT code, with a search for lower electronic states (13 atoms): 93 s on 16 vCPUs (AMD EPYC).", "ωB97M-V single point in our DFT code, with a search for lower electronic states (116 atoms): 2,511 s on 16 vCPUs (Intel Xeon).", "a run of our DFT code that needed more memory, 2 runs (10 to 13 atoms): 31 to 49 s each on 8 vCPUs (AMD EPYC).", "ωB97M-V single point of a molecule in our DFT code, with a search for lower electronic states, 2 runs (10 to 13 atoms): 19 s each on one H200.", "r²SCAN+rVV10 single point of the bulk crystal in our DFT code, with a search for lower electronic states (4 atoms): 5 s on 16 vCPUs (AMD EPYC).", "rev-vdW-DF2 single point of the bulk crystal in our DFT code, with a search for lower electronic states (4 atoms): 4 s on 16 vCPUs (AMD EPYC).", "RPBE single point of the bulk crystal in our DFT code, with a search for lower electronic states (4 atoms): 5 s on 16 vCPUs (AMD EPYC).", "HSE06-D3(BJ) single point of the bulk crystal in our DFT code, with a search for lower electronic states (4 atoms): 13 s on one H200.", "ωB97M-V single point of the bulk crystal in our DFT code, with a search for lower electronic states (4 atoms): 16 s on one H200."]}